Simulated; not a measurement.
{"formula": "Co3CrN4", "space_group": "I-42m", "property": "magnetic moments under pressure", "method": {"name": "r²SCAN, from cells of slightly less and more volume with the shape and atoms relaxed, at 0 K", "program": "dft", "known_error": "In our tests of r²SCAN on three strongly magnetic metals, the net moment's fall with pressure was within 12% of the measured one in two of them, but three times too small in YFe₂, and in 29 crystals whose d ln m/d ln V was 1 or more, another meta-GGA found no magnetic order in half, and typically differed by a factor of two in the rest."}, "notes": ["The remaining notes are on the crystal's structure and ground state.", "r²SCAN can give a metal moments that are too large, or that the real one lacks, and can choose the wrong order.", "r²SCAN puts the magnetic metals Cr, Fe and Co too low in energy beside many of their compounds, so this crystal's energy above the hull may be too high."], "caution": "The crystal's structure or ground state is in some doubt; see the notes after the results.", "values": {"log_moment_slope_with_log_volume": 2.84, "hydrostatic_bulk_modulus_GPa": 167}, "structure": {"cell": {"a": 4.291, "c": 8.685}, "sites": [["Co", "2a", 0, 0, 0], ["Co", "4d", 0, 0.5, 0.25], ["Cr", "2b", 0, 0, 0.5], ["N", "8i", 0.2408, 0.2408, 0.3786]], "relaxed_in": "r²SCAN", "starting_structure": "a calculated one from the Alexandria database"}, "ground_state": {"method": "r²SCAN", "program": "dft", "energy_above_hull_meV_per_atom": 123, "magnetic_order": "ferrimagnetic", "kind_of_order_is_decided_in_this_method": false}, "notes_on_the_results": {"notes": ["With 2% less and more volume (steps of 0.02 in ln V), and the shape and atoms relaxed, in the same magnetic order, the pressure changes by +3.39 and −3.28 GPa, which is a bulk modulus of 167 GPa. Each 1% of volume changes a by 0.36% and c by 0.28%.", "The integral of the spin density's size, which is 0.79 μB per atom, changes by −6.11% when squeezed and by +5.26% when stretched, so d ln m/d ln V is 2.84. The net moment changes by −0.055 and +0.020 μB per formula unit.", "The remaining notes are on the crystal's structure and ground state.", "The magnetic order is undecided, since the lowest states are too close to rank with confidence."]}, "run_times": {"this_property": ["r²SCAN relaxation in a fixed cell, 5 runs (8 atoms, 1,024 k-points, spin-polarised): from 10 s (1 step) to 35 s (3 steps) on 16 vCPUs (Intel Xeon), summing to 1.9 min."]}}